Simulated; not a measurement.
{"film": "amorphous In–Ga oxide (In:Ga = 1:2)", "defect": "none", "method": "Plane-wave PAW DFT in VASP 6.6.1, with the potentials In_d, Ga_d_GW, Zn, O and H, at 450 eV, in a periodic amorphous cell of about 72 metal atoms, made self-consistent at the one k-point (¼, ¼, ¼). Each run begins with a rough one in PBEsol, which in a charged cell gives a BRMIX warning, as it starts from neutral atoms. Every run is a single point at a structure that r²SCAN relaxed in our DFT code, in a cell that a learned potential had quenched. r²SCAN and LAK are meta-GGAs, and HSE06 is a screened hybrid. A shift is a core electron's binding energy, as XPS sees it, less its element's mean in the perfect cell. An initial-state shift has no hole, and is that of the depth of r²SCAN's 1s level, for the metals too. A shift with the hole comes from the cost in total energy of taking an electron from one atom's O 1s, In 3d, Ga 2p or Zn 2p shell and out of the cell, while the valence electrons relax, without spin, and the atoms and the other core electrons are held. That cost less the 1s level's depth is set against its mean over eight O, or two atoms of that metal, drawn at random from the perfect cell, and the difference is added to the initial-state shift. So a cell's drawn atoms of one element have the same mean shift in every method, and the methods' agreement on the metals is partly by construction. The crystals were relaxed in r²SCAN in VASP, and then run likewise. In, Ga and Zn count as bonded to O within 2.65, 2.35 and 2.5 Å, and to H within 2.45, 2.2 and 2.25, and H to O within 1.3.", "film's_making": "The film is modelled by 8 cubic, periodic and stoichiometric cells of 180 atoms, with no surface and no hydrogen of their own. A learned potential cooled each from a melt, at 10 K/ps from 1,900 to 700 K, at no pressure. r²SCAN relaxed the cells to zero pressure, though a cube keeps a shear stress of about 1 GPa, and aged them: it put a vacancy (neutral, and +2) or a proton at each O, or a hydride beside each metal atom, relaxed, undid that and relaxed again, and kept any form that was over 0.04 eV lower with no O–O or metal–metal bond. A wider search can still find lower ones. A sputtered or ALD film isn't made so, and its structure may differ.", "known_errors": "An initial-state shift can have the wrong sign beside a defect: in our first 450 or so defects, r²SCAN's hole added 0.4 to 1.0 eV at a hydroxyl, and took 0.3 to 1.0 eV from a metal with trapped electrons, 0.2 ± 0.1 from a hydride's metal and 0.1 ± 0.2 from an O beside a vacancy. Beside a charged defect that was alone, with no free carriers, the shifts would be roughly 0.2 eV higher for each positive charge and lower for each negative one, which can be 100% of them, and that isn't added. The few drawn atoms leave the zero of the shifts with a hole unsure by about 0.04 eV, or 8% of a shift of 0.5 eV. In five defects' cells, a cutoff of 600 eV or four k-points moved r²SCAN's shifts by at most 0.01 eV, or 2% of their mean size. Between gases, such shifts were within about 5% of those of PySCF with all electrons, though each metal had only two or three gases. No larger cell was tried, and no second code has repeated a film.", "lab_check": "Against hydroxyls' measured O 1s shifts in eight crystalline hydroxides and oxyhydroxides, r²SCAN's were 14% (0.16 eV) off on average, mostly too small, which passes our bar of 25%. LAK's and HSE06's were 12% off. In amorphous InGaZnO₄, ZnGa₂O₄ and ZnAl₂O₄, seven separations of O 1s from a metal's line, less the same in that metal's own oxide, were 92% (0.23 eV) off in r²SCAN, which misses that bar, though the sources themselves scatter by 0.1 to 0.3 eV. The shifts of metal–metal bonds in GaSe and InSe had the right sign and were 33% too small, but are too few for a test. No shift at a vacancy or a hydride was checked.", "series": "XPS shifts: perfect cells of amorphous In–Ga oxide (In:Ga = 1:2)", "cell": {"name": "cell 8", "atoms": "In24 Ga48 O108", "side_Å": 13.18, "film's_density_g/cm³": 5.82}, "atoms": [{"line": "In 3d of atom 0", "neighbours": "O at 2.09, 2.10, 2.14, 2.18, 2.26 and 2.36 Å; nearest metal Ga at 2.92 Å", "initial-state_shift_in_r²SCAN_eV": -0.36, "shift_with_the_hole_eV": {"r²SCAN": -0.3, "LAK": -0.35, "HSE06": -0.31}}, {"line": "In 3d of atom 9", "neighbours": "O at 2.07, 2.07, 2.20, 2.28, 2.28 and 2.53 Å; nearest metal In at 3.02 Å", "initial-state_shift_in_r²SCAN_eV": 0.53, "shift_with_the_hole_eV": {"r²SCAN": 0.47, "LAK": 0.51, "HSE06": 0.48}}, {"line": "Ga 2p of atom 46", "neighbours": "O at 1.78, 1.82, 1.86 and 1.87 Å; nearest metal In at 3.04 Å", "initial-state_shift_in_r²SCAN_eV": -0.45, "shift_with_the_hole_eV": {"r²SCAN": -0.44, "LAK": -0.47, "HSE06": -0.44}}, {"line": "Ga 2p of atom 60", "neighbours": "O at 1.86, 1.87, 1.88, 1.95 and 2.06 Å; nearest metal Ga at 3.02 Å", "initial-state_shift_in_r²SCAN_eV": -0.26, "shift_with_the_hole_eV": {"r²SCAN": -0.27, "LAK": -0.25, "HSE06": -0.27}}, {"line": "O 1s of atom 92", "neighbours_(and_how_many_O_each_metal_has)": "Ga at 1.88 Å (5 O), Ga at 1.92 Å (5 O), In at 2.06 Å (5 O)", "initial-state_shift_in_r²SCAN_eV": -0.14, "shift_with_the_hole_eV": {"r²SCAN": -0.17, "LAK": -0.19, "HSE06": -0.17}}, {"line": "O 1s of atom 97", "neighbours_(and_how_many_O_each_metal_has)": "Ga at 1.87 Å (4 O), Ga at 1.88 Å (4 O), Ga at 1.97 Å (4 O)", "initial-state_shift_in_r²SCAN_eV": 0.97, "shift_with_the_hole_eV": {"r²SCAN": 1.0, "LAK": 1.01, "HSE06": 1.03}}, {"line": "O 1s of atom 103", "neighbours_(and_how_many_O_each_metal_has)": "Ga at 1.87 Å (4 O), In at 2.08 Å (5 O), In at 2.11 Å (5 O)", "initial-state_shift_in_r²SCAN_eV": -0.04, "shift_with_the_hole_eV": {"r²SCAN": -0.16, "LAK": -0.17, "HSE06": -0.16}}, {"line": "O 1s of atom 109", "neighbours_(and_how_many_O_each_metal_has)": "Ga at 1.85 Å (4 O), Ga at 1.86 Å (4 O), In at 2.11 Å (5 O)", "initial-state_shift_in_r²SCAN_eV": 0.38, "shift_with_the_hole_eV": {"r²SCAN": 0.39, "LAK": 0.39, "HSE06": 0.4}}, {"line": "O 1s of atom 147", "neighbours_(and_how_many_O_each_metal_has)": "Ga at 1.86 Å (5 O), Ga at 1.90 Å (5 O), In at 2.09 Å (5 O)", "initial-state_shift_in_r²SCAN_eV": -0.46, "shift_with_the_hole_eV": {"r²SCAN": -0.48, "LAK": -0.49, "HSE06": -0.5}}, {"line": "O 1s of atom 153", "neighbours_(and_how_many_O_each_metal_has)": "Ga at 1.81 Å (4 O), Ga at 1.90 Å (5 O), In at 2.08 Å (5 O)", "initial-state_shift_in_r²SCAN_eV": -0.23, "shift_with_the_hole_eV": {"r²SCAN": -0.19, "LAK": -0.19, "HSE06": -0.2}}, {"line": "O 1s of atom 156", "neighbours_(and_how_many_O_each_metal_has)": "Ga at 1.84 Å (4 O), Ga at 1.88 Å (4 O), Ga at 2.00 Å (6 O)", "initial-state_shift_in_r²SCAN_eV": 0.29, "shift_with_the_hole_eV": {"r²SCAN": 0.36, "LAK": 0.39, "HSE06": 0.36}}, {"line": "O 1s of atom 159", "neighbours_(and_how_many_O_each_metal_has)": "Ga at 1.80 Å (4 O), Ga at 1.86 Å (4 O), In at 2.22 Å (5 O)", "initial-state_shift_in_r²SCAN_eV": -0.22, "shift_with_the_hole_eV": {"r²SCAN": -0.2, "LAK": -0.21, "HSE06": -0.21}}], "initial-state_shifts_of_all_its_atoms_in_r²SCAN_eV": {"In": {"atoms": 24, "standard_deviation": 0.32, "least": -0.49, "most": 0.58, "mean_by_neighbours,_where_three_or_more_have_them": {"the 14 with 5 O": 0.02, "the 9 with 6 O": -0.1}}, "Ga": {"atoms": 48, "standard_deviation": 0.27, "least": -0.59, "most": 0.47, "mean_by_neighbours,_where_three_or_more_have_them": {"the 31 with 4 O": 0.05, "the 15 with 5 O": -0.06}}, "O": {"atoms": 108, "standard_deviation": 0.41, "least": -1.18, "most": 0.97, "mean_by_neighbours,_where_three_or_more_have_them": {"the 3 with Ga2": -1.02, "the 15 with Ga3": 0.31, "the 21 with In2Ga": -0.23, "the 10 with In2Ga2": -0.02, "the 49 with InGa2": 0.04, "the 4 with InGa3": 0.13}}}, "mean_binding_energy_of_O_1s_less_a_metal_line's,_less_the_same_in_its_crystalline_oxide_eV": {"In 3d, against In₂O₃": {"r²SCAN": 0.21, "LAK": 0.22, "HSE06": 0.2}, "Ga 2p, against β-Ga₂O₃": {"r²SCAN": -0.13, "LAK": -0.07, "HSE06": -0.11}}, "mean_seconds_for_one_hole_on_16_vCPUs,_with_the_last_two_starting_from_r²SCAN's_orbitals": {"the start in PBEsol": 301, "r²SCAN": 465, "LAK": 615, "HSE06": 2914}, "run_times": ["r²SCAN ground state, with core levels and field gradients, in VASP (180 atoms): 852 s on 16 vCPUs (AMD EPYC).", "single points with a core hole in r²SCAN, then LAK, then HSE06, in VASP, 12 runs (180 atoms): 3,246 to 8,807 s each on 16 vCPUs (AMD EPYC, Intel Xeon).", "LAK ground state, with core levels and field gradients, in VASP (180 atoms): 830 s on 16 vCPUs (Intel Xeon).", "HSE06 ground state, with core levels and field gradients, in VASP (180 atoms): 3,169 s on 16 vCPUs (AMD EPYC)."]}